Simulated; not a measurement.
{"formula": "RaY2Mn2O7", "space_group": "I4/mmm", "property": "relaxed structure and formation energy", "method": {"name": "r²SCAN+U (U = 1.7 eV on Mn)", "program": "dft", "known_error": "On oxides and halides with a U in our tests, it missed measured formation enthalpies by 0.03 eV per atom and volumes by 1% on average."}, "notes": ["DFT took every step of the relaxation. No distortion of lower symmetry was looked for, except any that an order of spins or orbitals brings, so the crystal may be unstable against one.", "The values with spin–orbit coupling rest on a further run, with no atom moved and the spins started along c. All the others leave it out.", "The hull is built from a list of measured and predicted phases of these elements, in the same method. Most of those were relaxed by a learned potential and then loosely by DFT, which in a few left the potential's cell as it was.", "The energies of the metals with a U, and of O₂, F₂ and Cl₂, each have a shift that is fitted to measured formation enthalpies.", "The states at the Fermi level are averaged over about 0.1 eV.", "A label such as O1 counts that element's sites, in the structure's order.", "The formation energy is relative to bcc Ra, hcp Y (ferromagnetic in r²SCAN, unlike the real metal; the moments lower that metal by about 40 meV per Y atom), Mn's fitted energy and O₂'s fitted energy.", "Our list of phases has no other structure of this formula, so none was compared.", "Nearly all the compounds of Ra from which the hull is built are copies of like elements' compounds, so a missing competing phase is likelier than usual.", "Radium has no stable isotope, so this crystal is radioactive.", "r²SCAN+U can choose the wrong magnetic order, or give one to a crystal that really has none."], "caution": "Some of these results are doubtful; see the notes after them.", "structure": {"cell": {"a": 3.916, "c": 20.033}, "sites": [["Ra", "2a", 0, 0, 0], ["Y", "4e", 0, 0, 0.1834], ["Mn", "4e", 0, 0, 0.3949], ["O", "2b", 0, 0, 0.5], ["O", "4e", 0, 0, 0.2899], ["O", "8g", 0, 0.5, 0.1143]], "relaxed_in": "r²SCAN+U (U = 1.7 eV on Mn)", "before_relaxation": {"source": "a guess, made by putting other elements into another crystal's structure, with its cell estimated from like compounds, by learned potentials and a fit to DFT's volumes", "space_group": "I4/mmm", "cell": {"a": 3.882, "c": 20.192}, "sites": [["Ra", "2a", 0, 0, 0], ["Y", "4e", 0, 0, 0.1828], ["Mn", "4e", 0, 0, 0.397], ["O", "2b", 0, 0, 0.5], ["O", "4e", 0, 0, 0.2907], ["O", "8g", 0, 0.5, 0.1117]]}}, "values": {"formation_energy_eV_per_atom": -2.953, "energy_above_hull_meV_per_atom": 70, "band_gap_eV": 0.0, "states_at_fermi_level_per_eV_per_atom": 0.08, "unenhanced_sommerfeld_coefficient_mJ_per_K2_per_mol_of_atoms": 0.18, "density_g_per_cm3": 6.76, "volume_Å3_per_atom": 12.8, "magnetic_order": "ferromagnetic", "kind_of_order_is_decided_in_this_method": false, "net_moment_μB_per_formula_unit": 8.0, "formation_energy_with_spin_orbit_eV_per_atom": -2.953, "band_gap_with_spin_orbit_eV": 0.0, "states_at_fermi_level_with_spin_orbit_per_eV_per_atom": 0.08, "dimensions_of_bonding": 3, "is_polar": false, "nearest_neighbours_Å": {"Mn–O": 1.97, "Y–O": 2.13, "Ra–O": 2.77}, "neighbours": {"Ra": "12 O (4 at 2.77 and 8 at 3.01 Å) [RaO₁₂ cuboctahedron]", "Y": "9 O (1 at 2.13, 4 at 2.40 and 4 at 2.82 Å)", "Mn": "6 O (4 at 1.97, 1 at 2.10 and 1 at 2.11 Å) [MnO₆ octahedron, angles 85 to 95°]", "O1": "2 Mn at 2.10 Å (180° apart) and 4 Ra at 2.77 Å", "O2": "1 Mn at 2.11 Å and 5 Y (1 at 2.13 and 4 at 2.82 Å)", "O3": "2 Mn at 1.97 Å (169° apart), 2 Y at 2.40 Å and 2 Ra at 3.01 Å"}, "shortest_distances_of_other_pairs_Å": {"Y–Mn": 3.18, "Ra–Mn": 3.48, "Ra–Y": 3.67, "Y–Y": 3.85, "Ra–Ra": 3.92, "Mn–Mn": 3.92}, "lowest_mixture_of_other_formulas": [{"formula": "RaYMn2O5", "space_group": "P4/mmm", "share_of_atoms": 0.375, "formation_energy_eV_per_atom": -2.787, "structure_is_by_analogy": true}, {"formula": "Y2O3", "space_group": "Ia-3", "share_of_atoms": 0.208, "formation_energy_eV_per_atom": -3.96, "structure_is_from": "the Materials Project"}, {"formula": "RaMnO3", "space_group": "P6_3/mmc", "share_of_atoms": 0.208, "formation_energy_eV_per_atom": -2.487, "structure_is_by_analogy": true}, {"formula": "YMnO3", "space_group": "P6_3cm", "share_of_atoms": 0.208, "formation_energy_eV_per_atom": -3.046, "structure_is_from": "the Materials Project"}], "energy_above_that_mixture_meV_per_atom": 70}, "notes_on_the_results": {"notes": ["Through its 12 O, Ra shares faces with 4 Ra, 2 Y and 8 Mn, and corners with 4 Ra and 8 Y. Through its 9 O, Y shares faces with 1 Ra, 4 Y and 4 Mn, edges with 4 Y, and corners with 4 Ra, 4 Y and 1 Mn. Through its 6 O, Mn shares faces with 4 Ra and 4 Y, and corners with 1 Y and 5 Mn (Mn–O–Mn 169 to 180°).", "The relaxed crystal is itself among the listed phases, one built by analogy with a form of BaNd₂Mn₂O₇.", "The magnetic order is undecided, since the lowest states are too close to rank with confidence.", "The Mn ions lie on a symmetry axis and, by a rough count from the net moment, may have their d level partly filled, and no run started from a Jahn–Teller distortion that alternates from ion to ion. So r²SCAN+U could have missed a gap that needs such a distortion, or an order of the orbitals or charges.", "Occupations of the d shells' natural orbitals, out of 1 for each spin, with U = 1.7 eV on Mn: Mn, majority 1.00, 0.99 × 2, 0.83, 0.70 and minority 0.19, 0.17, 0.08, 0.07 × 2.", "The electrons with a U may settle in several states, and this is the lowest that a search found in this cell.", "The crystal comes out as a metal with its U, which suits insulators: a U favours moments, and an order of charges or orbitals that would open a gap can be missed."]}, "run_times": {"relaxation_and_ground_state": ["r²SCAN+U single point, 9 runs (spin-polarised): from 17 s (12 atoms, 49 k-points, light settings) to 35 s (12 atoms, 128 k-points, light settings) on 4 vCPUs (Intel Xeon), summing to 4.3 min.", "r²SCAN+U single point, 10 runs (spin-polarised): from 20 s (24 atoms, 100 k-points, light settings) to 1.8 min (48 atoms, 128 k-points, light settings) on 16 vCPUs (Intel Xeon), summing to 7.5 min.", "r²SCAN+U search for the lowest filling of the orbitals, 2 runs (12 atoms, 25 k-points, spin-polarised, light settings): 17 to 60 s each on 4 vCPUs (Intel Xeon).", "r²SCAN+U relaxation, 4 runs (spin-polarised): from 51 s (12 atoms, 256 k-points, 7 steps) to 4.1 min (24 atoms, 392 k-points, 7 steps) on 16 vCPUs, summing to 10 min.", "r²SCAN+U single point with band energies, 2 runs (12 atoms, 784 k-points, spin-polarised): 22 s (bands at 7 k-points) and 45 s (bands at 157 k-points) on 16 vCPUs (Intel Xeon).", "r²SCAN+U single point with density of states (12 atoms, 144 k-points, 1,152-point k-mesh for the density of states, spin-polarised): 22 s on 16 vCPUs (Intel Xeon).", "r²SCAN+U+SOC single point with density of states (12 atoms, 144 k-points, 1,152-point k-mesh for the density of states): 1.9 min on 16 vCPUs (Intel Xeon).", "Together these used 6.0 vCPU-hours."]}}